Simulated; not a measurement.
{"formula": "Ti4NbMn5", "space_group": "P4/mmm", "property": "magnetic moments under pressure", "method": {"name": "r²SCAN, from cells of slightly less and more volume with the shape and atoms relaxed, at 0 K", "program": "dft", "known_error": "In our tests of r²SCAN on three strongly magnetic metals, the net moment's fall with pressure was within 12% of the measured one in two of them, but three times too small in YFe₂, and in 29 crystals whose d ln m/d ln V was 1 or more, another meta-GGA found no magnetic order in half, and typically differed by a factor of two in the rest."}, "notes": ["The remaining notes are on the crystal's structure and ground state.", "r²SCAN can give a metal moments that are too large, or that the real one lacks, and can choose the wrong order."], "caution": "Some of these results are doubtful; see the notes after them.", "structure": {"cell": {"a": 3.028, "c": 15.204}, "sites": [["Ti", "2g", 0, 0, 0.1946], ["Ti", "2g", 0, 0, 0.4043], ["Nb", "1a", 0, 0, 0], ["Mn", "1d", 0.5, 0.5, 0.5], ["Mn", "2h", 0.5, 0.5, 0.1004], ["Mn", "2h", 0.5, 0.5, 0.3]], "relaxed_in": "r²SCAN", "starting_structure": "a calculated one from the Alexandria database"}, "values": {"log_moment_slope_with_log_volume": 3.05, "hydrostatic_bulk_modulus_GPa": 110}, "ground_state": {"method": "r²SCAN", "program": "dft", "energy_above_hull_meV_per_atom": 10, "magnetic_order": "ferrimagnetic", "kind_of_order_is_decided_in_this_method": false}, "notes_on_the_results": {"notes": ["With 2% less and more volume (steps of 0.02 in ln V), and the shape and atoms relaxed, in the same magnetic order, the pressure changes by +2.12 and −2.28 GPa, which is a bulk modulus of 110 GPa. Each 1% of volume changes a by 0.32% and c by 0.35%.", "The integral of the spin density's size, which is 1.24 μB per atom, changes by −6.26% when squeezed and by +5.93% when stretched, so d ln m/d ln V is 3.05. The net moment changes by −0.265 and +0.150 μB per formula unit.", "Its elastic constants didn't settle whether the structure is mechanically stable, and these results are for it with its symmetry kept.", "The remaining notes are on the crystal's structure and ground state.", "The magnetic order is undecided, since the lowest states are too close to rank with confidence."]}, "run_times": {"this_property": ["r²SCAN relaxation in a fixed cell, 7 runs (10 atoms, 676 k-points, spin-polarised): from 28 s (2 steps) to 51 s (4 steps) on 16 vCPUs (Intel Xeon), summing to 4.8 min."]}}